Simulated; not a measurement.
{"material": "amorphous Hf₂Sc₂O₇ on monolayer WS₂", "family": "amorphous insulators on monolayer channels", "design": {"channel": "WS2", "host": "Sc", "guest": "Hf", "share": 0.5, "nitrogen": 0}, "what": "one cell of amorphous Hf₂Sc₂O₇", "formula": "Hf18Sc18O63", "method": "Quenched from the melt with the learned potential PET-MAD, which also gave the vibrations, and relaxed with its cell in r²SCAN (our DFT code). The gap with vibrations is from one snapshot, so its difference from the gap at rest is noisy. A gap is at Γ. It passes over one filled level for every 20 anions, and up to as many empty ones that are spread over fewer than ten atoms. The optical permittivity is from r²SCAN in VASP.", "check_against_measurements": {"summary": "This method failed its check, against 20 barriers for holes by photoemission on MoS₂ and WS₂ of one or more layers. A change of insulator was 1.31 eV off (root mean square), where 0.5 was allowed and predicting no change gives 1.28. The values were 1.0 eV off, and the worst, one each of TiO₂ and ZnO, 2.5 eV. Three changes of channel on silica were 0.95 eV off, against 0.57. Six conduction edges by internal photoemission were from 0.4 eV too low to 1.4 eV too high. These figures are from before hydrogen was tethered to the anions in the melt. The channel's gap, which the barrier for electrons subtracts, is unchecked, as are the density, the permittivity and the bonds.", "properties": {}}, "caveats": ["By our own rule, a cell is partly crystallised if its cations' strongest Bragg peak is over half a perfect crystal's. Glassy ones have 0.15 to 0.4 of it, and some lie between.", "The hybrid's gaps of these glasses can miss those of real films by about 2 eV either way. Silica's is 9.9 eV against a measured 8.9 (Afanas'ev and Stesmans, 2000)."], "quench_ps": 13.8, "partly_crystallised": false, "density_g_cm3": 6.458, "optical_permittivity_zz": 3.931, "gap_ev": {"r2scan": 4.427, "hse06": 5.605, "dielectric_dependent_pbe0": 6.415, "dielectric_dependent_pbe0_with_vibrations": 6.426}, "cations": {"Hf": {"anions_around": 6.111, "median_bond_angstrom": 2.091}, "Sc": {"anions_around": 5.722, "median_bond_angstrom": 2.102}}, "largest_force_left_ev_angstrom": 0.027, "structure_from_learned_potential": {"lattice_angstrom": [[10.896, 0.0, 0.0], [0.0, 10.896, 0.0], [0.0, 0.0, 10.896]], "sites_fractional": [["Hf", 0.5244, 0.7507, 0.4916], ["O", 0.3157, 0.487, 0.2075], ["O", 0.0512, 0.1292, 0.2763], ["Sc", 0.4787, 0.4789, 0.3233], ["Hf", 0.0874, 0.2624, 0.6852], ["Sc", 0.9905, 0.7638, 0.3449], ["Sc", 0.3783, 0.0128, 0.5789], ["Hf", 0.9465, 0.2266, 0.0694], ["O", 0.9716, 0.6973, 0.0113], ["O", 0.125, 0.3913, 0.8192], ["O", 0.5462, 0.5397, 0.1493], ["Sc", 0.9315, 0.4853, 0.2538], ["O", 0.8516, 0.647, 0.3361], ["O", 0.2419, 0.5502, 0.6938], ["O", 0.3057, 0.7821, 0.943], ["Sc", 0.6714, 0.1046, 0.1002], ["Sc", 0.3962, 0.6092, 0.0553], ["O", 0.7849, 0.5333, 0.132], ["Hf", 0.3138, 0.4183, 0.8062], ["Sc", 0.1597, 0.0315, 0.1505], ["O", 0.6602, 0.0876, 0.2757], ["O", 0.574, 0.2463, 0.0268], ["O", 0.6859, 0.4646, 0.9088], ["O", 0.8297, 0.0542, 0.0108], ["Sc", 0.6528, 0.1062, 0.6099], ["Hf", 0.6569, 0.3938, 0.0965], ["O", 0.5234, 0.0184, 0.0547], ["O", 0.9573, 0.9015, 0.5762], ["Sc", 0.1615, 0.997, 0.8691], ["Hf", 0.7799, 0.5651, 0.4961], ["Hf", 0.0505, 0.5573, 0.7279], ["O", 0.0835, 0.1281, 0.01], ["O", 0.0769, 0.1887, 0.5116], ["O", 0.5993, 0.8105, 0.3164], ["Hf", 0.9769, 0.0406, 0.4385], ["Hf", 0.4321, 0.2881, 0.5695], ["O", 0.8826, 0.2656, 0.9072], ["Hf", 0.8215, 0.806, 0.69], ["O", 0.5838, 0.3437, 0.2639], ["O", 0.7397, 0.9756, 0.7159], ["Hf", 0.2174, 0.5445, 0.3602], ["O", 0.4235, 0.5708, 0.8722], ["O", 0.2479, 0.9449, 0.7053], ["O", 0.332, 0.327, 0.9696], ["O", 0.9166, 0.8976, 0.8397], ["Sc", 0.4001, 0.1779, 0.0545], ["Sc", 0.2048, 0.3947, 0.0881], ["O", 0.3791, 0.6497, 0.3868], ["O", 0.3298, 0.1524, 0.4669], ["O", 0.4776, 0.6994, 0.6665], ["O", 0.2643, 0.2207, 0.1896], ["O", 0.3246, 0.9647, 0.2245], ["Sc", 0.8105, 0.6202, 0.9583], ["O", 0.4801, 0.1341, 0.6694], ["O", 0.1437, 0.7029, 0.447], ["Sc", 0.3163, 0.7051, 0.772], ["Hf", 0.6604, 0.6921, 0.1928], ["O", 0.3, 0.0361, 0.9868], ["O", 0.032, 0.1076, 0.7646], ["O", 0.1013, 0.8977, 0.0113], ["O", 0.6002, 0.2608, 0.5012], ["O", 0.7877, 0.2685, 0.1633], ["O", 0.1203, 0.7327, 0.7476], ["O", 0.8252, 0.4129, 0.3928], ["O", 0.8014, 0.104, 0.4722], ["O", 0.0221, 0.3806, 0.1197], ["Sc", 0.7029, 0.9524, 0.3815], ["O", 0.358, 0.8486, 0.4974], ["Hf", 0.1969, 0.2384, 0.3674], ["Hf", 0.8557, 0.0806, 0.8213], ["O", 0.3389, 0.3938, 0.4306], ["Hf", 0.1408, 0.7175, 0.0703], ["O", 0.762, 0.2119, 0.7221], ["Hf", 0.8079, 0.3863, 0.7751], ["O", 0.883, 0.9167, 0.33], ["O", 0.6078, 0.5818, 0.4141], ["O", 0.7122, 0.7504, 0.5473], ["Sc", 0.7173, 0.2542, 0.3611], ["O", 0.9192, 0.5234, 0.8498], ["O", 0.0834, 0.6072, 0.234], ["Sc", 0.58, 0.5702, 0.7624], ["O", 0.1038, 0.4002, 0.3638], ["O", 0.7658, 0.7816, 0.0806], ["O", 0.1037, 0.8442, 0.2235], ["O", 0.2708, 0.2764, 0.6803], ["O", 0.727, 0.6998, 0.81], ["O", 0.1436, 0.9439, 0.4336], ["O", 0.2143, 0.5589, 0.9991], ["Hf", 0.4013, 0.8863, 0.0694], ["O", 0.527, 0.7507, 0.0712], ["O", 0.9594, 0.3931, 0.6519], ["Hf", 0.2677, 0.8267, 0.3381], ["O", 0.4705, 0.4132, 0.6998], ["O", 0.71, 0.4857, 0.652], ["Sc", 0.1304, 0.8416, 0.5964], ["O", 0.568, 0.9532, 0.5179], ["O", 0.9209, 0.6429, 0.6118], ["Sc", 0.912, 0.8752, 0.0185], ["O", 0.3076, 0.7359, 0.172]]}, "structure_after_r2scan": {"lattice_angstrom": [[11.051, 0.034, 0.408], [0.034, 11.083, 0.206], [0.408, 0.206, 10.58]], "sites_fractional": [["Hf", 0.5218, 0.7294, 0.4839], ["O", 0.2843, 0.433, 0.274], ["O", 0.0115, 0.1155, 0.223], ["Sc", 0.4751, 0.4748, 0.3338], ["Hf", 0.1059, 0.2826, 0.6391], ["Sc", 0.9603, 0.7345, 0.3789], ["Sc", 0.412, 0.9866, 0.5959], ["Hf", 0.9492, 0.226, 0.0684], ["O", 0.9797, 0.6942, 0.051], ["O", 0.1173, 0.4062, 0.7831], ["O", 0.5314, 0.5416, 0.1471], ["Sc", 0.9172, 0.5125, 0.2114], ["O", 0.8232, 0.6529, 0.3017], ["O", 0.2106, 0.6123, 0.7403], ["O", 0.3061, 0.7803, 0.9758], ["Sc", 0.665, 0.1193, 0.0852], ["Sc", 0.3944, 0.627, 0.057], ["O", 0.7737, 0.5416, 0.0968], ["Hf", 0.2954, 0.4418, 0.7948], ["Sc", 0.1695, 0.0564, 0.1302], ["O", 0.6455, 0.0938, 0.2673], ["O", 0.5573, 0.2599, 0.0293], ["O", 0.6674, 0.4482, 0.895], ["O", 0.8339, 0.0595, 0.0183], ["Sc", 0.6754, 0.0882, 0.6209], ["Hf", 0.6471, 0.4015, 0.0869], ["O", 0.528, 0.0321, 0.0204], ["O", 0.9322, 0.8664, 0.518], ["Sc", 0.1468, 0.0021, 0.8654], ["Hf", 0.7678, 0.5417, 0.4745], ["Hf", 0.0362, 0.5511, 0.685], ["O", 0.0938, 0.1432, 0.9825], ["O", 0.1398, 0.2369, 0.4544], ["O", 0.6001, 0.8105, 0.3129], ["Hf", 0.9687, 0.0086, 0.3798], ["Hf", 0.4571, 0.2672, 0.6079], ["O", 0.8977, 0.2615, 0.8945], ["Hf", 0.8088, 0.7888, 0.6664], ["O", 0.5857, 0.3454, 0.2706], ["O", 0.7839, 0.9617, 0.7185], ["Hf", 0.2133, 0.5676, 0.3957], ["O", 0.4156, 0.5794, 0.8767], ["O", 0.2447, 0.8981, 0.7205], ["O", 0.3141, 0.3468, 0.9567], ["O", 0.976, 0.9316, 0.8688], ["Sc", 0.3992, 0.1896, 0.9992], ["Sc", 0.2055, 0.3935, 0.1107], ["O", 0.3826, 0.6118, 0.4363], ["O", 0.3765, 0.1245, 0.4834], ["O", 0.4813, 0.7122, 0.6736], ["O", 0.282, 0.2091, 0.1715], ["O", 0.3158, 0.9647, 0.2156], ["Sc", 0.8418, 0.6455, 0.9373], ["O", 0.4963, 0.1075, 0.7022], ["O", 0.1474, 0.7268, 0.4855], ["Sc", 0.3276, 0.7299, 0.785], ["Hf", 0.6603, 0.691, 0.1851], ["O", 0.303, 0.0367, 0.9668], ["O", 0.0472, 0.1181, 0.7208], ["O", 0.1101, 0.9049, 0.0449], ["O", 0.6249, 0.2421, 0.5181], ["O", 0.7761, 0.2736, 0.1376], ["O", 0.9764, 0.7331, 0.7262], ["O", 0.8263, 0.4105, 0.3547], ["O", 0.8128, 0.0874, 0.4476], ["O", 0.0238, 0.3773, 0.1244], ["Sc", 0.6932, 0.9531, 0.3657], ["O", 0.382, 0.853, 0.4745], ["Hf", 0.2957, 0.2395, 0.3656], ["Hf", 0.8828, 0.0836, 0.8191], ["O", 0.394, 0.354, 0.4562], ["Hf", 0.1412, 0.7281, 0.1123], ["O", 0.7531, 0.1958, 0.7412], ["Hf", 0.8039, 0.3715, 0.7706], ["O", 0.8608, 0.9073, 0.2776], ["O", 0.6084, 0.5793, 0.387], ["O", 0.7041, 0.7201, 0.539], ["Sc", 0.7178, 0.2496, 0.3488], ["O", 0.9059, 0.5153, 0.8278], ["O", 0.0664, 0.6016, 0.2784], ["Sc", 0.5815, 0.5628, 0.7674], ["O", 0.1489, 0.4694, 0.5404], ["O", 0.7644, 0.787, 0.0586], ["O", 0.0812, 0.8493, 0.2726], ["O", 0.2821, 0.2745, 0.6955], ["O", 0.7196, 0.6932, 0.8072], ["O", 0.1378, 0.9744, 0.4616], ["O", 0.2182, 0.5655, 0.0527], ["Hf", 0.4096, 0.9068, 0.0621], ["O", 0.5172, 0.7629, 0.0835], ["O", 0.9445, 0.3735, 0.6367], ["Hf", 0.2474, 0.8552, 0.3609], ["O", 0.465, 0.4218, 0.7028], ["O", 0.7045, 0.4738, 0.6435], ["Sc", 0.0927, 0.8511, 0.6175], ["O", 0.5904, 0.9447, 0.535], ["O", 0.9216, 0.6116, 0.5332], ["Sc", 0.913, 0.8897, 0.064], ["O", 0.2831, 0.7133, 0.2362]]}, "run_times": ["r²SCAN and HSE06 on the channel in our DFT code, 2 runs (3 to 12 atoms): 22 to 28 s each on 16 vCPUs (AMD EPYC, Intel Xeon).", "melt, quench and vibrations of the glass with PET-MAD, 6 runs (99 atoms): 1,914 to 2,050 s each on 4 vCPUs (AMD EPYC).", "r²SCAN relaxation of the glass in our DFT code, 6 runs (99 atoms): 105 to 473 s each on 16 vCPUs (AMD EPYC, Intel Xeon).", "levels of the glass in our DFT code, once with HSE06 and twice with dielectric-dependent PBE0, 6 runs (99 atoms): 345 to 867 s each on 16 vCPUs (AMD EPYC, Intel Xeon).", "melt and quench of the film with PET-MAD, 16 runs (122 atoms): 690 to 2,451 s each on 4 vCPUs (AMD EPYC, Intel Xeon).", "relaxation of the sheet on the film with PET-MAD and D3, 16 runs (158 atoms): 402 to 726 s each on 4 vCPUs (AMD EPYC).", "r²SCAN+rVV10 relaxation of the stack in our DFT code, 16 runs (158 atoms): 66 to 198 s each on 16 vCPUs (AMD EPYC, Intel Xeon)."]}